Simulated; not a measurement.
{"formula": "SrLaAgTe3", "space_group": "Cmcm", "property": "electronic permittivity and Born charges", "method": {"name": "HSE06 perturbation theory, with the ions held, on the structure from r²SCAN+rVV10", "program": "dft", "known_error": "In our tests of HSE06 on 19 crystals without moments, the electronic permittivity was typically 2% from the measured one, and at worst 35% too low."}, "notes": ["The indices and the reflectance, at normal incidence, hold well below the gap and above the vibrations, and the polarisability is by Clausius and Mossotti's relation. A single permittivity is a mean over directions, and the single index and the reflectance follow from the mean electronic permittivity. The principal indices are listed lowest first, and the birefringence is their spread.", "Tensors have x along a and y in the plane of a and b, and a Born tensor is that of the atom at its site's listed position, with a row for each direction of the field. An element's sites are numbered in the structure's order.", "The structure's stability wasn't tested in HSE06.", "The values leave out spin–orbit coupling.", "The remaining notes are on the crystal's structure and ground state.", "r²SCAN+rVV10 puts Cu's and Ag's filled d levels too high, so such a compound's gap is typically 0.6 to 1.1 eV too narrow, and can close.", "With spin–orbit coupling a gap in r²SCAN+rVV10 is usually too narrow, so it needn't be nearer the real one than the gap without."], "caution": "Some of these results are doubtful; see the notes after them.", "values": {"electronic_permittivity": 7.47, "refractive_index": 2.73, "principal_refractive_indices": [2.684, 2.746, 2.769], "birefringence": 0.085, "reflectance_below_the_gap": 0.216, "electronic_polarisability_Å3_per_formula_unit": 32.0, "electronic_permittivity_tensor": [[7.67, 0, 0], [0, 7.2, 0], [0, 0, 7.54]], "born_charges_e": [{"site": "Ag", "mean": 0.6, "tensor": [[0.65, 0, 0], [0, 0.65, 0], [0, 0, 0.51]]}, {"site": "Sr", "mean": 2.91, "tensor": [[2.82, 0, 0], [0, 3.29, 0], [0, 0, 2.62]]}, {"site": "La", "mean": 3.85, "tensor": [[4.48, 0, 0], [0, 2.73, -0.31], [0, -0.25, 4.34]]}, {"site": "Te1", "mean": -2.49, "tensor": [[-2.17, 0, 0], [0, -2.21, 0], [0, 0, -3.1]]}, {"site": "Te2", "mean": -2.44, "tensor": [[-2.89, 0, 0], [0, -2.23, 0.34], [0, 0.49, -2.19]]}]}, "structure": {"cell": {"a": 4.508, "b": 14.776, "c": 11.766}, "sites": [["Ag", "4c", 0, 0.4744, 0.25], ["Sr", "4c", 0, 0.7579, 0.25], ["La", "4a", 0, 0, 0], ["Te", "4c", 0, 0.0909, 0.25], ["Te", "8f", 0, 0.3536, 0.0668]], "relaxed_in": "r²SCAN+rVV10", "starting_structure": "a calculated one from the Alexandria database"}, "ground_state": {"method": "r²SCAN+rVV10", "program": "dft", "energy_above_hull_meV_per_atom": 15, "magnetic_order": "none"}, "notes_on_the_results": {"notes": ["Those differ slightly, which adds to the error of any difference between the runs, and can by itself fail a check.", "The field's first k-mesh was too coarse, so HSE06's response is from a finer one.", "Where the gap without exact exchange is narrow or closed, as it is here, HSE06's electronic permittivity can be far off."]}, "run_times": {"this_property": ["HSE06 single point (12 atoms, 12 k-points): 14 s on 16 vCPUs (AMD EPYC).", "HSE06 DFPT permittivity and Born charges with their ground state (12 atoms, 12 k-points): 20 min on 16 vCPUs (AMD EPYC).", "r²SCAN DFPT permittivity and Born charges with their ground state (12 atoms, 12 k-points): 4.5 min on 4 vCPUs (AMD EPYC).", "r²SCAN DFPT permittivity and Born charges with their ground state (12 atoms, 48 k-points, further k-points of its own for the field's response): 70 s on 16 vCPUs (AMD EPYC).", "HSE06 DFPT permittivity and Born charges with their ground state (12 atoms, 81 k-points, further k-points of its own for the field's response): 5.0 min on 32 vCPUs (AMD EPYC).", "Together these used 8.7 vCPU-hours."]}}